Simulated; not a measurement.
{"formula": "SnTa2O6", "space_group": "C2/m", "property": "Mössbauer parameters", "of": {"nucleus": "119Sn"}, "method": {"name": "r²SCAN", "program": "dft", "known_error": "In our tests its isomer shifts missed 27 measured ones by 0.12 mm/s on average, and its splittings were typically a quarter off, and too large for tin(II)."}, "notes": ["The parameters are for atoms at rest. Velocities are for the γ ray of 23.87 keV. The splitting has the sign of eQVzz, for the excited level's tabulated quadrupole moment Q of −132 mb (Stone, IAEA, INDC(NDS)-0833, 2021).", "The isomer shift is against CaSnO₃ or SnO₂, from the density at the nucleus by a straight line that is fitted to the measured shifts of 27 sites. How well it ranks similar crystals hasn't been tested.", "Spin–orbit coupling is left out, which can move the gradients at and beside Sn and Ta. In our tests it moved some heavy elements' by next to nothing, and Bi's in Bi₂Se₃ by over half.", "The remaining notes are on the crystal's structure and ground state.", "The gap in r²SCAN is typically 20 to 30% too narrow, by our tests."], "structure": {"cell": {"a": 9.992, "b": 3.847, "c": 7.475, "beta": 114.89}, "sites": [["Sn", "2a", 0, 0, 0], ["Ta", "4i", 0.1765, 0, 0.6187], ["O", "4i", 0.0126, 0, 0.6768], ["O", "4i", 0.3002, 0, 0.4361], ["O", "4i", 0.3273, 0, 0.8654]], "relaxed_in": "r²SCAN", "starting_structure": "a calculated one from the Open Quantum Materials Database"}, "values": {"sites": {"Sn": {"isomer_shift_mm_per_s": 4.46, "quadrupole_splitting_mm_per_s": -0.33, "Vzz_1e21_V_per_m2": 3.92, "asymmetry": 0.21, "Vzz_axis": "at 72° to its shortest bond (to O)"}}}, "ground_state": {"method": "r²SCAN", "program": "dft", "energy_above_hull_meV_per_atom": 108, "magnetic_order": "none"}, "notes_on_the_results": {"notes": ["By Löwdin's projections, Sn's valence shell holds 1.91 s and 1.03 p electrons, of which the p orbital along the axis of Vzz holds 0.31 electrons, and the two across it 0.36 each on average. These counts move charge from anions to cations, so they compare only between sites with like neighbours, and to about 0.03 electron. In our tests an imbalance of under 0.2 electron followed the gradient poorly. In a few test crystals an s electron was worth about +3.6 mm/s of shift, and a p electron −0.4.", "The remaining notes are on the crystal's structure and ground state.", "The crystal lies 108 meV per atom above another structure of this formula, one from the Materials Project in space group C2/c."]}, "run_times": {"this_property": ["r²SCAN single point with electric field gradients (9 atoms, 288 k-points): 15 s on 4 vCPUs (AMD EPYC).", "r²SCAN single point (9 atoms, 288 k-points): 15 s on 4 vCPUs (AMD EPYC).", "Together these used 2.0 vCPU-minutes."]}}